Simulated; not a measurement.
{"formula": "NaLa2USe6", "space_group": "R3", "property": "refractive index and optical absorption", "method": {"name": "r²SCAN+rVV10 by independent particles, moved to HSE06's gap, without excitons, local fields, phonons or spin–orbit coupling", "program": "dft", "known_error": "We have no test on magnets, and in our tests on 54 other crystals with direct gaps over 1.2 eV, it missed the refractive index measured below the gap by 3% on average."}, "notes": ["Spin–orbit coupling, which is left out, splits a partly filled f shell, and may change the gap and this spectrum markedly.", "The onsets share the error of HSE06's gap. We have no test on such magnets, and in our tests on four magnetic dioxides of actinides HSE06 missed the measured gap by 0.3 eV on average.", "The remaining notes are on the crystal's structure and ground state.", "A partly filled 5f shell has several states in r²SCAN, and a calculation can end in one that is up to 0.1 eV per atom above the lowest, with another gap and another ranking of the magnetic orders.", "The ground state's moments on uranium are the spins alone, without the orbital moments that spin–orbit coupling brings. The real moments on uranium, and their order, may be quite different, or they may vanish.", "r²SCAN puts the filled 5f levels of uranium too high and the empty ones too low, so the real gap may be much wider than r²SCAN's.", "With spin–orbit coupling a gap in r²SCAN+rVV10 is usually too narrow, so it needn't be nearer the real one than the gap without.", "r²SCAN+rVV10 can choose the wrong magnetic order, or give one to a crystal that really has none."], "caution": "The crystal's structure or ground state is in some doubt; see the notes after the results.", "structure": {"cell": {"a": 7.42, "c": 19.136}, "sites": [["Na", "3a", 0, 0, 0], ["La", "3a", 0, 0, 0.2072], ["La", "3a", 0, 0, 0.7188], ["U", "3a", 0, 0, 0.5125], ["Se", "9b", 0.0104, 0.7178, 0.6028], ["Se", "9b", 0.0466, 0.3314, 0.1029]], "relaxed_in": "r²SCAN+rVV10", "starting_structure": "a calculated one from the Alexandria database"}, "values": {"refractive_index_at_long_wavelengths": 2.48, "electronic_permittivity": 6.16, "refractive_index_at_589_nm": 2.72, "refractive_index_at_589_nm_by_polarisation": {"across c": 2.73, "along c": 2.72}, "birefringence_at_long_wavelengths": 0.019, "birefringence_at_589_nm": 0.006, "abbe_number": null, "onset_of_direct_absorption_at_1_per_μm_eV": 2.64, "onset_above_band_gap_eV": 0.3, "onset_of_direct_absorption_at_10_per_μm_eV": 2.78, "direct_absorption_at_589_nm_per_μm": 0, "efficiency_of_an_ideal_solar_cell_0.5_μm_thick_by_direct_absorption_percent": 10.0}, "ground_state": {"method": "r²SCAN+rVV10", "program": "dft", "energy_above_hull_meV_per_atom": 115, "magnetic_order": "antiferromagnetic"}, "notes_on_the_results": {"notes": ["Every transition is moved up by 0.95 eV, which makes the least direct gap 2.35 eV, as in HSE06. That is also its band gap, to within 0.02 eV.", "The transition across r²SCAN+rVV10's least direct gap is forbidden or nearly so: its Kane energy 2|p|²/m is under 0.01 eV. The first transition at that point whose mean Kane energy is 1 eV or more lies 2.26 eV higher.", "The polarisations' onsets lie close together: their spread, from where one reaches 1 per μm to where all do, is 0.01 eV.", "Up to 9 eV, the mean ε₂, smoothed by 0.1 eV, has peaks of 4.8 at 3.7 eV, 7.8 at 5.0 eV and 6.6 at 7.4 eV.", "The mean index rises by 0.3109 from 656 to 486 nm, for an Abbe number of 5.5, which doesn't count, since the crystal absorbs at or near those wavelengths.", "Sunlight (AM1.5G) offers 8.3 mA/cm² above the band gap of 2.34 eV, of which a film 500 nm thick on a mirror, with no reflection at its front, absorbs 5.3. With only the radiative loss of a perfect absorber with that gap, a film's efficiency would be 10.0%.", "In a magnet one shift for all transitions is crude, and those within an ion's own shell, which colour many such crystals, are missing. With uranium, spin–orbit coupling could lower the edge by anything from almost nothing to about 1.2 eV, and no value from this spectrum is corrected for that. If p, d or f levels of uranium form a band edge, spin–orbit coupling mixes them, which can brighten a weak or forbidden transition, though not one that parity forbids. r²SCAN+rVV10 misplaces the f levels of La and uranium, so the transitions from or to them are unreliable.", "The remaining notes are on the crystal's structure and ground state.", "The ground state's band edges weren't searched for again with spin–orbit coupling, so its gap with that may be too wide."]}, "run_times": {"this_property": ["HSE06 single point with band energies, 2 runs (20 atoms, 16 k-points, bands at 2 k-points, spin-polarised): 8.1 to 11 min each on 32 vCPUs (Intel Xeon).", "PBEsol+U single point, 2 runs (20 atoms, 4 k-points, spin-polarised): 21 s to 2.8 min each on 4 vCPUs (Intel Xeon).", "PBEsol+U search for the lowest filling of the orbitals (20 atoms, 4 k-points, spin-polarised, light settings): 36 s on 4 vCPUs (Intel Xeon).", "r²SCAN+rVV10 single point with independent-particle optics, 2 runs (20 atoms, 64 k-points, spin-polarised): 59 s (1 k-point for the optics, 104 empty bands) and 15 min (178 empty bands, k·p interpolation between the k-points) on 16 vCPUs (AMD EPYC).", "Together these used 15 vCPU-hours."]}}